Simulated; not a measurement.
{"formula": "Cs2KCu2Br7", "space_group": "I4/mmm", "property": "band gap", "method": {"name": "HSE06, without phonons or spin–orbit coupling", "program": "dft", "known_error": "In our tests HSE06 closed several narrow gaps, of up to 0.3 eV, and an optical one of 0.75 eV. A zero can also be false where the real crystal has a lower symmetry."}, "notes": ["The calculation keeps the crystal's symmetry, so it could miss a gap that needs orbitals or charges to order, or atoms to pair."], "caution": "The crystal's structure or ground state is in some doubt; see the notes after the results.", "values": {"band_gap_eV": 0.0}, "structure": {"cell": {"a": 5.177, "c": 27.037}, "sites": [["Cs", "4e", 0, 0, 0.1802], ["K", "2a", 0, 0, 0], ["Cu", "4e", 0, 0, 0.407], ["Br", "2b", 0, 0, 0.5], ["Br", "4e", 0, 0, 0.3138], ["Br", "8g", 0, 0.5, 0.0872]], "relaxed_in": "r²SCAN+rVV10", "starting_structure": "a calculated one from the Alexandria database"}, "ground_state": {"method": "r²SCAN+rVV10", "program": "dft", "energy_above_hull_meV_per_atom": 34, "band_gap_eV": 0.0, "magnetic_order": "none"}, "notes_on_the_results": {"notes": ["The remaining notes are on the crystal's structure and ground state.", "By the formula's charges, there are holes on its Cu or its anions, which r²SCAN+rVV10 may spread too far. So the real crystal may have moments or a gap, as most other salts with such holes do in our calculations."]}, "run_times": {"this_property": ["HSE06 single point with band energies (12 atoms, 49 k-points, bands at 4 k-points): 46 s on 16 vCPUs (Intel Xeon).", "HSE06 single point (12 atoms, 49 k-points): 29 s on 16 vCPUs (Intel Xeon).", "Together these used 20 vCPU-minutes."]}}